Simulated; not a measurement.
{"formula": "Mg10Si3O14(OH)4", "space_group": "Pnnm", "property": "relaxed structure and ground state", "method": {"name": "PBE", "program": "dft", "in_general": "The crystal is relaxed with density functional theory in a plane-wave PAW code, using PBE, a GGA functional, with spin. DFT starts from a learned potential's guess (PET-MAD or PET-OMat) where that lies near the starting structure, and from the starting structure too where the guess goes far. A few collinear magnetic orders are tried wherever a moment survives, and the relaxation keeps the starting symmetry unless such an order lowers it. All this is at 0 K, for perfectly ordered crystals, without zero-point energy, spin–orbit coupling, a Hubbard U or long-range dispersion forces."}, "values": {"volume_Å3_per_atom": 9.19, "density_g_per_cm3": 3.2, "formation_energy_eV_per_atom": -2.459, "band_gap_eV": 4.95, "least_direct_gap_eV": 4.95, "magnetic_order": "none"}, "structure": {"cell": {"a": 5.163, "b": 14.127, "c": 8.822}, "sites": [["Mg", "4e", 0, 0, 0.3414], ["Mg", "4f", 0, 0.5, 0.3218], ["Mg", "4g", 0.3312, 0.1745, 0], ["Mg", "8h", 0.1578, 0.823, 0.1763], ["H", "8h", 0.0802, 0.1912, 0.3982], ["Si", "2a", 0, 0, 0], ["Si", "4g", 0.0148, 0.3766, 0], ["O", "4g", 0.0085, 0.259, 0], ["O", "4g", 0.2928, 0.5864, 0], ["O", "4g", 0.304, 0.9209, 0], ["O", "8h", 0.0194, 0.2471, 0.3416], ["O", "8h", 0.1444, 0.0733, 0.1449], ["O", "8h", 0.1679, 0.4138, 0.1562]], "relaxed_in": "PBE", "starting_structure": "a published one from the Crystallography Open Database, whose coordinates are uncertain", "before_relaxation": {"space_group": "Pnn2", "cell": {"a": 5.109, "b": 14.024, "c": 8.733}, "sites": [["Mg", "2a", 0, 0, 0], ["Mg", "2a", 0, 0, 0.317], ["Mg", "2b", 0, 0.5, 0.3339], ["Mg", "2b", 0, 0.5, 0.9755], ["Mg", "4c", 0.1539, 0.176, 0.8383], ["Mg", "4c", 0.1642, 0.1775, 0.4873], ["Mg", "4c", 0.1721, 0.3269, 0.1572], ["H", "4c", 0.1, 0.8, 0.0625], ["H", "4c", 0.18, 0.73, 0.2125], ["Si", "2a", 0, 0, 0.6548], ["Si", "4c", 0.0141, 0.6234, 0.6574], ["O", "4c", 0.0048, 0.7402, 0.6555], ["O", "4c", 0.012, 0.7552, 0.0005], ["O", "4c", 0.022, 0.7505, 0.3174], ["O", "4c", 0.144, 0.924, 0.5094], ["O", "4c", 0.147, 0.9298, 0.8006], ["O", "4c", 0.153, 0.5855, 0.5026], ["O", "4c", 0.185, 0.5889, 0.8146], ["O", "4c", 0.1931, 0.5783, 0.1575], ["O", "4c", 0.2088, 0.9153, 0.1689]]}}, "measured": ["Measured at an unlisted temperature: a = 5.089 Å, b = 13.968 Å and c = 8.696 Å (Pacalo and Parise, American Mineralogist 77, 681, 1992; COD 9001445). That crystal was made under high pressure. The relaxed volume is 4.1% larger. In the measured cell, the relaxed fractional coordinates put every atom but H within 0.02 Å of its measured place, and every H within 0.11 Å. A measured place of H is often rough, above all where it was found with X-rays, which hardly see H and put it too near the atom that it is bonded to.", "The calculation began from the structure of COD 9007379 (Koch-Müller et al., Physics and Chemistry of Minerals, 2005)."], "notes_on_the_results": {"notes": ["Relaxed Mg₁₀Si₃O₁₄(OH)₄: space group Pnnm, 70 atoms in the primitive cell, 9.19 Å³ per atom, 3.20 g/cm³", "The crystal began in space group Pnn2 with 70 atoms in the primitive cell, and ended within 0.03 Å of this higher symmetry.", "Neighbours: Mg1, Mg2 and Mg3 have 6 O at 2.03 to 2.32 Å [MgO₆ octahedron, uneven bonds, angles 73 to 100°]. Mg4 has 6 O at 1.99 to 2.21 Å [MgO₆ octahedron, uneven bonds, angles 74 to 100°]. H has 1 O at 0.99 Å, and faces 1 O at 1.85 Å (O–H···O 178°). Si1 has 6 O (4 at 1.81 and 2 at 1.93 Å) [SiO₆ octahedron]. Si2 has 4 O (1 at 1.66 and 3 at 1.67 Å) [SiO₄ tetrahedron]. O1 and O6 have 1 Si at 1.66 to 1.67 Å and 3 Mg at 2.05 to 2.15 Å. O2 has 1 Si at 1.67 Å and 2 Mg at 2.14 Å. O3 has 1 Si at 1.93 Å and 5 Mg (2 at 2.18, 2 at 2.21 and 1 at 2.32 Å). O4 has 1 H at 0.99 Å and 3 Mg (2 at 1.99 and 1 at 2.03 Å). O5 has 1 Si at 1.81 Å and 4 Mg (1 at 2.13, 2 at 2.15 and 1 at 2.16 Å). The shortest Mg–Mg distance is 2.80 Å, Mg–Si 3.00 Å and Si–Si 3.49 Å.", "DFT ends in this structure both from the starting structure and from a learned potential's guess.", "Formation energy: −2.459 eV per atom, from hcp Mg (space group P6_3/mmc), H₂ molecules, Si (space group Fd-3m) and O₂ molecules.", "Magnetism: no moments survive from a start with parallel spins.", "Band gap (PBE): 4.95 eV, direct, at Γ."]}, "run_times": {"this_calculation": ["The learned potential PET-MAD, first guess at the structure, which DFT may not use (70 atoms): 20 s on 4 vCPUs (AMD EPYC).", "PBE single point, 3 runs (70 atoms): from 14 s (60 k-points) to 17 s (16 k-points, spin-polarised) on 16 vCPUs (AMD EPYC), summing to 47 s.", "PBE relaxation, 2 runs (70 atoms): 21 s (16 k-points, 7 steps) and 33 s (12 k-points, 10 steps) on 16 vCPUs (AMD EPYC).", "PBE single point with band energies, 2 runs (70 atoms, 16 k-points): 10 s (bands at 5 k-points) and 24 s (bands at 46 k-points) on 16 vCPUs (AMD EPYC).", "Together these used 37 vCPU-minutes."]}}